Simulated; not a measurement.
{"formula": "PrCo2Ga8", "space_group": "Pbam", "property": "relaxed structure and formation energy", "method": {"name": "r²SCAN", "program": "our DFT code", "known_error": "On compounds of trivalent lanthanides with 4f in the core in our tests, it missed measured volumes by 1.5% and five formation enthalpies by 0.1 eV per atom on average. Its competing phases and elements may have used any of our builds. Put on one zero, their energies agreed within 0.13 meV per atom in nine of ten, but about one magnetic run in fifty ended in another state."}, "notes": ["A learned potential took the relaxation's first steps, and DFT finished it. No distortion of lower symmetry was looked for, except any that an order of spins or orbitals brings, so the crystal may be unstable against one.", "The hull is built from a list of measured and predicted phases of these elements, in the same method. Most of those were relaxed by a learned potential and then loosely by DFT, which in a few left the potential's cell as it was.", "The states at the Fermi level are averaged over about 0.1 eV.", "A label such as Co1 counts that element's sites, in the structure's order.", "The formation energy is relative to double hcp Pr, ferromagnetic fcc Co (lower in r²SCAN than its usual form) and α-Ga.", "Our list of phases has no other structure of this formula, so none was compared.", "Pr is calculated as trivalent, with its 4f electrons held in the core, so their moment and levels are left out. Its PAW file is pslibrary's, regenerated with an added f projector that was set by agreement with VASP.", "Holding 4f in the core leaves false steps in formation energy from one lanthanide to the next. The energy above the hull mostly cancels these steps. r²SCAN puts the magnetic metals Cr, Fe and Co too low in energy beside many of their compounds, so one that has been made can seem unstable, most of all where that element is among its competing phases. In our tests, the formation energies of CoSb, Co₂P, Zr₂Co, HfCo₂, FeGe, FeSi and Cr₃Si lay about 0.1 to 0.2 eV per atom above measured ones, but those of Pt's alloys with Cr or Fe (CrPt₃, FePt, FePt₃ and Fe₃Pt) lay about as far below. A frozen 4f shell overstates the lanthanides' contraction."], "structure": {"cell": {"a": 12.307, "b": 14.273, "c": 4.02}, "sites": [["Pr", "4g", 0.157, 0.1801, 0], ["Co", "4g", 0.035, 0.5953, 0], ["Co", "4g", 0.1541, 0.9039, 0], ["Ga", "2a", 0, 0, 0], ["Ga", "2d", 0, 0.5, 0.5], ["Ga", "4g", 0.099, 0.7468, 0], ["Ga", "4g", 0.1587, 0.4558, 0], ["Ga", "4h", 0.0252, 0.8679, 0.5], ["Ga", "4h", 0.0481, 0.3201, 0.5], ["Ga", "4h", 0.1621, 0.6204, 0.5], ["Ga", "4h", 0.1716, 0.0084, 0.5], ["Ga", "4h", 0.239, 0.8258, 0.5]], "relaxed_in": "r²SCAN", "before_relaxation": {"source": "a calculated one from the Materials Project", "space_group": "Pbam", "cell": {"a": 12.621, "b": 14.294, "c": 4.068}, "sites": [["Pr", "4g", 0.1581, 0.18, 0], ["Co", "4g", 0.0358, 0.5931, 0], ["Co", "4g", 0.1532, 0.9038, 0], ["Ga", "2a", 0, 0, 0], ["Ga", "2d", 0, 0.5, 0.5], ["Ga", "4g", 0.0973, 0.7461, 0], ["Ga", "4g", 0.1614, 0.4547, 0], ["Ga", "4h", 0.0225, 0.867, 0.5], ["Ga", "4h", 0.0492, 0.3202, 0.5], ["Ga", "4h", 0.1625, 0.6199, 0.5], ["Ga", "4h", 0.1685, 0.0095, 0.5], ["Ga", "4h", 0.2374, 0.8256, 0.5]]}}, "values": {"formation_energy_eV_per_atom": -0.338, "energy_above_hull_meV_per_atom": 25, "band_gap_eV": 0.0, "states_at_fermi_level_per_eV_per_atom": 0.31, "unenhanced_sommerfeld_coefficient_mJ_per_K2_per_mol_of_atoms": 0.73, "density_g_per_cm3": 7.68, "volume_Å3_per_atom": 16.05, "magnetic_order_without_4f_moments": "none", "dimensions_of_bonding": 3, "is_polar": false, "nearest_neighbours_Å": {"Co–Ga": 2.3, "Pr–Ga": 3.09}, "neighbours": {"Pr": "13 Ga at 3.09 to 3.32 Å", "Co1 and Co2": "9 Ga at 2.30 to 2.61 Å", "Ga1 and Ga3": "2 Co at 2.30 to 2.34 Å (177 to 180° apart), 8 Ga at 2.77 to 2.92 Å and 2 Pr at 3.15 to 3.32 Å", "Ga2": "4 Co at 2.47 Å and 8 Ga (4 at 2.63 and 4 at 2.87 Å)", "Ga4": "3 Co (1 at 2.42, 1 at 2.49 and 1 at 2.51 Å) and 10 Ga at 2.87 to 3.10 Å", "Ga5, Ga6, Ga7, Ga8 and Ga9": "2 Co at 2.51 to 2.61 Å, 8 Ga at 2.60 to 3.10 Å and 2 Pr at 3.09 to 3.17 Å"}, "shortest_distances_of_other_pairs_Å": {"Co–Co": 2.85, "Pr–Co": 3.94}, "lowest_mixture_of_other_formulas": [{"formula": "CoGa3", "space_group": "P4_2/mnm", "share_of_atoms": 0.485, "formation_energy_eV_per_atom": -0.187, "structure_is_from": "the Materials Project"}, {"formula": "Pr3CoGa10", "space_group": "Pmmm", "share_of_atoms": 0.424, "formation_energy_eV_per_atom": -0.598, "structure_is_by_analogy": true}, {"formula": "CoGa2", "space_group": "P4/mmm", "share_of_atoms": 0.091, "formation_energy_eV_per_atom": -0.204, "structure_is_by_analogy": true}], "energy_above_that_mixture_meV_per_atom": 25}, "notes_on_the_results": {"notes": ["The relaxed crystal is itself among the listed phases, one from the Materials Project, and the Materials Project or the COD lists a sample in its space group.", "No lower state came from starting with parallel or opposed spins."]}, "run_times": {"relaxation_and_ground_state": ["The learned potential PET-OMat, first guess at the structure, which DFT may not use (44 atoms): 12 s on 4 vCPUs (Intel Xeon).", "Our DFT code, r²SCAN single point, 17 runs: from 20 s (44 atoms, 60 k-points, light settings) to 3.5 min (88 atoms, 24 k-points, spin-polarised, light settings) on 16 vCPUs, summing to 24 min.", "Our DFT code, r²SCAN relaxation (44 atoms, 56 k-points, 5 steps): 27 s on 16 vCPUs (AMD EPYC).", "Our DFT code, r²SCAN single point with band energies (44 atoms, 84 k-points, bands at 84 k-points): 2.6 min on 16 vCPUs (Intel Xeon).", "Together these used 7.1 vCPU-hours."]}}